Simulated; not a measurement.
{"formula": "Ba2BiPtO6", "space_group": "Fm-3m", "property": "Bader charges", "method": {"name": "r²SCAN, with Bader's analysis of the density", "program": "our DFT code", "known_error": "In our tests on over 100 crystals, our DFT code's and VASP's mean charges of an element differed by 0.01 e in the median, and by about 0.3 e at most, in perchlorates, where our DFT code's match a calculation with all the electrons."}, "notes": ["A Bader charge is not an oxidation state: in a salt it's usually smaller, and in an alloy it also counts how the atoms share the space.", "Our own script averages the atoms' charges, and gives any maximum of the density on a bond between two like atoms of a non-metal or metalloid to those atoms.", "Electrons between the atoms, as in an electride, count as an atom's unless the density has a maximum there.", "The values leave out spin–orbit coupling.", "The remaining notes are on the crystal's structure and ground state.", "Without a U, r²SCAN can turn an insulating oxide or halide with moments into a metal.", "r²SCAN can give a metal moments that are too large, or that the real one lacks, and can choose the wrong order."], "caution": "The crystal's structure or ground state is in some doubt; see the notes after the results.", "structure": {"cell": {"a": 8.438}, "sites": [["Ba", "8c", 0.25, 0.25, 0.25], ["Bi", "4a", 0, 0, 0], ["Pt", "4b", 0.5, 0.5, 0.5], ["O", "24e", 0.2611, 0, 0]], "relaxed_in": "r²SCAN", "starting_structure": "a calculated one from the Open Quantum Materials Database"}, "values": {"mean_charges_e": {"Ba": 1.6, "Bi": 2.19, "Pt": 1.64, "O": -1.17}, "mean_basin_volumes_Å3": {"Ba": 22.8, "Bi": 14.1, "Pt": 12.1, "O": 13.0}}, "ground_state": {"method": "r²SCAN", "program": "our DFT code", "energy_above_hull_meV_per_atom": 64, "magnetic_order": "ferromagnetic"}, "notes_on_the_results": {"notes": ["The remaining notes are on the crystal's structure and ground state.", "Spin–orbit coupling takes the ground state's density of states at the Fermi level from 0.55 to 0.71 per eV per atom. So large a change may come from a sharp peak, and is then unreliable.", "Spin–orbit coupling takes the ground state's largest spin moment from 0.22 to 0.05 μB."]}, "run_times": {"this_property": ["Our DFT code, r²SCAN single point with Bader charges (10 atoms, 9×9×9 k-mesh, spin-polarised): 27 s on 4 vCPUs (AMD EPYC)."]}}